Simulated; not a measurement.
{"material": "amorphous SiO₂/largely crystalline HfO₂ with an oxide layer of Ba, at 10.9×10¹⁴ cations/cm²", "family": "thinner and thicker dipole layers between amorphous silica and largely crystalline hafnia", "design": {"dopant": "Ba", "codopant": null, "share": 50, "cations": 12}, "added_cations_1e14_per_cm2": {"Ba": 10.88}, "method": "Learned potentials made this structure. NEP89 quenched the two films, and PET-MAD relaxed them, and then, with every mass set to 25 u, melted the middle of the stack at 5000 K, held it at 3200 K for 4.5 ps, cooled it to 1400 K in 9 ps and then to 100 K, and relaxed it. r²SCAN at 500 eV (PAW, Γ point, dipole correction) then relaxed it for up to 12 steps, towards 0.12 eV/Å. Atoms tagged 0 stayed where the potentials put them, and those tagged 2 moved as one body. The undoped stacks' and crystalline oxides' values were calculated beforehand in the DFT code, with the same PAW files. A threshold shift is the vacuum step of a blank, which is the same stack with a layer of HfO₂, less this stack's. The blank's layer has as many cations as this one. What HSE06 adds to the blank is taken from a blank with eight. No cell was tested for whether bonds still join the silica to the hafnia.", "check_against_measurements": "At this dose the method failed its check. With La, Al and Y, mean shifts from the blank were 0.37 V off, where predicting no shift gives 0.29, though the three came out in the measured order. From the stack with no layer, which wasn't the check's zero, they were 0.20 V off. The measured values were interpolated or scaled from other doses, and the other elements and quantities are unchecked at this one. No measured shift was compared for Ba.", "limits": "There is no silicon channel, gate metal or fixed charge, and the layer was put at the interface by hand. The potentials have no explicit long-range electrostatics. PET-MAD's energies favour large dipoles more than r²SCAN's do, so it probably exaggerates differences between layers. The slab's free faces can set its gap. The melt's height is fixed by an assumed volume for each oxide, which the added thickness mostly repeats.", "note": "This is one small glass. Its step scatters from glass to glass by 0.6 to 1.2 V, depending on the layer, so only the mean of many is a prediction. A state's shares are as the DFT code divides it among the atoms, and another division would give other shares.", "zero_of_the_shifts": "The blank only adds HfO₂ to HfO₂, which should shift nothing, yet its vacuum step lies 0.41 ± 0.05 V from that of the stack with no layer, for an unknown cause. So the zero of these shifts is unsure by about that much, and those from the blank were mostly more negative than the measured ones.", "threshold_shift_of_all_cells_V": {"mean": -1.905, "standard_error": 0.092, "cells": 128, "mean_from_the_stack_with_no_layer": -1.495}, "r2SCAN": {"vacuum_step_hafnia_less_silica_eV": 0.38, "slab_gap_eV": 3.559, "highest_filled_state_shares": {"O": 0.95, "Si": 0.0, "Hf": 0.05, "Ba": 0.0}, "lowest_empty_state_shares": {"O": 0.64, "Si": 0.16, "Hf": 0.01, "Ba": 0.19}, "threshold_shift_V": -2.097, "largest_force_left_eV_per_angstrom": 0.103, "dopants": {"Ba": {"effective_coordination_number": 5.6, "oxygen_bond_angstrom": 2.69, "share_of_its_oxygens_on_Si": 0.41, "share_of_its_oxygens_on_Hf": 0.64}}, "Si_O_Si_bridges": 43, "oxygens_on_one_Si": 10, "O_O_bonds": 0}, "structure_from_the_learned_potentials": {"cell_angstrom": [10.5, 10.5, 31.0], "elements": "O O Si O O O O O O Si Si Si Si O O Si O Si O O O Si Si O O Si O O Si O O O O Si O Si Si O O Si O O O O O O O O Si O O O Si O O O O Si Si Si Si O Si Si O O O O O Si O O Hf O O Hf O Hf Hf O O O Hf Hf O O Hf O Hf O Hf O O O Hf O Hf O O O O O Hf O O O O O O O O O O O O O O O O Hf O O Hf Hf O O O Hf O O Hf Hf O O O Hf O O Hf Hf O Hf Hf Hf O Ba Ba Ba O Ba Ba O Ba Ba O Ba O O Ba O O O Ba Ba O O O Ba", "tags": "110010010100100011101110111010101001111001101001011001010110000100111010212121212121211122222212111112212222111211112111111211222211222212212122111111111111111111111111", "positions_angstrom": [[1.247, 4.426, 11.504], [4.428, 8.626, 9.779], [0.344, 5.976, 6.083], [9.718, 9.804, 5.272], [5.342, 5.486, 10.091], [4.152, 6.838, 7.77], [7.251, 0.693, 5.156], [9.756, 3.214, 10.215], [0.529, 8.757, 7.39], [7.012, 0.106, 11.283], [0.458, 9.596, 8.762], [3.5, 6.407, 6.343], [7.948, 6.111, 12.415], [6.832, 5.11, 6.633], [0.654, 3.058, 7.815], [5.507, 4.121, 6.501], [6.875, 10.49, 9.642], [9.26, 8.603, 11.091], [8.293, 5.434, 9.122], [6.113, 8.684, 7.776], [2.924, 1.739, 7.864], [5.536, 3.881, 9.62], [8.468, 4.188, 10.19], [4.323, 5.068, 5.886], [2.066, 6.882, 11.23], [1.698, 8.445, 11.231], [4.932, 7.399, 12.019], [5.189, 3.599, 8.009], [1.524, 1.951, 8.507], [5.562, 2.706, 5.629], [8.423, 6.414, 13.887], [8.28, 10.356, 7.359], [7.186, 1.46, 12.043], [6.818, 10.139, 8.042], [4.544, 0.043, 5.239], [2.124, 5.565, 12.236], [5.042, 5.822, 11.644], [5.567, 9.922, 11.769], [9.619, 9.039, 9.575], [5.759, 1.071, 5.793], [3.595, 9.379, 7.39], [8.356, 7.279, 11.326], [7.088, 3.412, 9.9], [9.48, 6.137, 7.013], [3.728, 5.138, 12.293], [8.721, 3.647, 7.363], [3.735, 7.748, 5.381], [1.664, 9.138, 9.766], [0.486, 8.895, 5.756], [1.61, 2.182, 10.164], [8.324, 9.744, 11.747], [1.92, 6.02, 6.561], [4.563, 8.34, 8.194], [0.276, 2.253, 12.59], [1.916, 9.595, 5.311], [8.608, 4.781, 11.729], [0.292, 7.362, 5.187], [4.498, 8.781, 11.392], [8.735, 5.608, 18.016], [8.717, 0.44, 5.888], [3.476, 9.358, 5.762], [0.119, 4.393, 5.604], [10.071, 3.192, 6.598], [0.576, 2.961, 11.181], [9.642, 1.796, 5.886], [0.574, 0.648, 8.386], [3.0, 9.218, 11.915], [0.209, 8.63, 11.908], [4.695, 3.06, 10.676], [8.234, 5.179, 7.5], [8.268, 7.091, 17.528], [5.866, 0.78, 7.389], [6.61, 5.919, 24.318], [9.456, 8.38, 20.788], [4.861, 7.032, 24.027], [6.595, 0.497, 16.53], [6.609, 4.546, 25.79], [4.822, 4.804, 21.596], [1.363, 3.255, 25.418], [6.548, 8.699, 21.56], [3.112, 4.546, 25.788], [2.633, 2.454, 18.616], [8.362, 8.505, 25.413], [1.134, 3.798, 18.074], [1.364, 9.76, 23.831], [3.148, 0.435, 22.166], [6.806, 1.762, 20.305], [1.024, 2.698, 21.292], [3.11, 5.919, 24.315], [3.111, 9.796, 25.79], [10.111, 0.672, 24.314], [10.111, 4.548, 25.79], [3.112, 2.105, 25.844], [6.612, 7.355, 25.842], [10.092, 1.515, 20.553], [1.363, 4.51, 23.834], [8.347, 4.759, 21.501], [10.168, 5.452, 22.104], [3.382, 3.392, 21.496], [8.724, 0.562, 16.797], [4.502, 5.668, 19.826], [8.36, 4.51, 23.835], [8.362, 3.255, 25.417], [0.303, 2.874, 16.337], [10.111, 2.107, 25.842], [3.11, 7.354, 25.84], [4.861, 1.784, 24.027], [10.111, 7.358, 25.841], [6.628, 0.708, 22.116], [1.228, 0.417, 19.944], [8.444, 5.498, 19.65], [8.36, 9.76, 23.83], [8.392, 0.35, 20.046], [7.831, 4.433, 17.315], [2.552, 4.995, 17.23], [10.003, 2.671, 18.815], [8.361, 7.034, 24.026], [3.047, 5.883, 22.199], [6.648, 5.682, 22.148], [4.91, 9.922, 21.646], [9.957, 0.405, 22.23], [8.502, 2.816, 21.154], [8.806, 2.546, 17.097], [6.611, 0.669, 24.317], [8.03, 2.587, 15.177], [6.064, 3.578, 20.568], [10.11, 9.798, 25.783], [1.362, 8.505, 25.414], [4.861, 9.757, 23.832], [1.363, 1.786, 24.027], [8.333, 9.603, 21.723], [1.534, 4.591, 21.678], [4.862, 4.508, 23.832], [6.612, 2.105, 25.843], [6.612, 9.796, 25.788], [4.862, 8.503, 25.416], [1.58, 5.04, 19.736], [8.361, 1.786, 24.026], [3.111, 0.669, 24.318], [2.994, 6.373, 18.645], [1.361, 7.035, 24.025], [2.782, 1.697, 20.564], [10.11, 5.92, 24.318], [4.862, 3.254, 25.416], [6.374, 5.518, 12.546], [1.461, 8.593, 21.483], [1.393, 7.27, 15.839], [2.259, 1.364, 15.373], [4.267, 7.199, 17.371], [6.348, 7.484, 19.412], [9.878, 9.177, 18.293], [6.938, 9.982, 14.877], [9.16, 0.42, 14.096], [5.056, 3.645, 17.868], [1.478, 9.762, 15.98], [4.079, 0.963, 9.727], [6.994, 1.953, 18.233], [1.708, 7.85, 18.578], [9.986, 4.283, 14.227], [3.985, 8.72, 20.416], [1.578, 5.87, 13.692], [4.817, 0.965, 20.151], [3.483, 9.76, 18.073], [6.471, 7.61, 15.651], [10.276, 5.359, 17.555], [6.041, 9.483, 17.565], [4.931, 1.587, 16.014], [5.969, 2.8, 13.604]]}, "structure_after_r2SCAN": {"cell_angstrom": [10.5, 10.5, 31.0], "elements": "O O Si O O O O O O Si Si Si Si O O Si O Si O O O Si Si O O Si O O Si O O O O Si O Si Si O O Si O O O O O O O O Si O O O Si O O O O Si Si Si Si O Si Si O O O O O Si O O Hf O O Hf O Hf Hf O O O Hf Hf O O Hf O Hf O Hf O O O Hf O Hf O O O O O Hf O O O O O O O O O O O O O O O O Hf O O Hf Hf O O O Hf O O Hf Hf O O O Hf O O Hf Hf O Hf Hf Hf O Ba Ba Ba O Ba Ba O Ba Ba O Ba O O Ba O O O Ba Ba O O O Ba", "tags": "110010010100100011101110111010101001111001101001011001010110000100111010212121212121211122222212111112212222111211112111111211222211222212212122111111111111111111111111", "positions_angstrom": [[1.319, 4.482, 11.284], [4.418, 8.667, 9.764], [0.344, 5.976, 6.083], [9.718, 9.804, 5.272], [5.386, 5.527, 10.024], [4.152, 6.838, 7.77], [7.251, 0.693, 5.156], [9.79, 3.189, 10.193], [0.529, 8.757, 7.39], [7.037, 0.102, 11.271], [0.458, 9.596, 8.762], [3.5, 6.407, 6.343], [7.957, 6.156, 12.301], [6.832, 5.11, 6.633], [0.654, 3.058, 7.815], [5.507, 4.121, 6.501], [6.876, 10.446, 9.629], [9.26, 8.589, 11.055], [8.329, 5.424, 9.11], [6.113, 8.684, 7.776], [2.918, 1.688, 7.73], [5.566, 3.914, 9.608], [8.505, 4.162, 10.168], [4.323, 5.068, 5.886], [2.149, 6.911, 11.014], [1.719, 8.447, 11.174], [4.98, 7.449, 11.972], [5.189, 3.599, 8.009], [1.552, 1.928, 8.436], [5.562, 2.706, 5.629], [8.437, 6.587, 13.728], [8.28, 10.356, 7.359], [7.283, 1.504, 11.878], [6.818, 10.139, 8.042], [4.544, 0.043, 5.239], [2.166, 5.617, 12.045], [5.074, 5.873, 11.577], [5.548, 9.992, 11.748], [9.62, 9.07, 9.554], [5.759, 1.071, 5.793], [3.595, 9.379, 7.39], [8.344, 7.266, 11.152], [7.111, 3.419, 9.842], [9.48, 6.137, 7.013], [3.757, 5.186, 12.195], [8.721, 3.647, 7.363], [3.735, 7.748, 5.381], [1.686, 9.196, 9.743], [0.486, 8.895, 5.756], [1.696, 2.194, 10.072], [8.312, 9.694, 11.744], [1.92, 6.02, 6.561], [4.563, 8.34, 8.194], [0.496, 2.313, 12.524], [1.916, 9.595, 5.311], [8.628, 4.798, 11.68], [0.292, 7.362, 5.187], [4.501, 8.83, 11.376], [8.714, 5.856, 17.576], [8.717, 0.44, 5.888], [3.476, 9.358, 5.762], [0.119, 4.393, 5.604], [10.071, 3.192, 6.598], [0.672, 2.99, 11.089], [9.642, 1.796, 5.886], [0.574, 0.648, 8.386], [2.993, 9.213, 11.914], [0.223, 8.569, 11.849], [4.726, 3.104, 10.672], [8.234, 5.179, 7.5], [8.235, 7.344, 17.124], [5.866, 0.78, 7.389], [6.567, 6.192, 23.883], [9.383, 8.619, 20.392], [4.819, 7.306, 23.592], [6.584, 0.689, 16.249], [6.566, 4.82, 25.356], [4.777, 5.073, 21.177], [1.32, 3.529, 24.984], [6.506, 8.991, 21.14], [3.069, 4.82, 25.354], [2.627, 2.731, 18.214], [8.319, 8.779, 24.979], [1.125, 4.06, 17.699], [1.321, 10.034, 23.397], [3.098, 0.693, 21.733], [6.773, 2.036, 19.919], [0.988, 2.963, 20.876], [3.067, 6.192, 23.881], [3.068, 10.07, 25.355], [10.068, 0.946, 23.879], [10.068, 4.822, 25.356], [3.069, 2.379, 25.41], [6.569, 7.629, 25.408], [10.063, 1.78, 20.135], [1.32, 4.784, 23.4], [8.313, 5.025, 21.083], [10.125, 5.722, 21.669], [3.338, 3.664, 21.071], [8.694, 0.778, 16.529], [4.473, 5.927, 19.389], [8.317, 4.784, 23.401], [8.319, 3.528, 24.983], [0.319, 3.048, 16.025], [10.069, 2.381, 25.408], [3.068, 7.628, 25.406], [4.819, 2.057, 23.593], [10.069, 7.632, 25.407], [6.578, 0.986, 21.694], [1.187, 0.687, 19.499], [8.432, 5.724, 19.208], [8.317, 10.034, 23.395], [8.362, 0.623, 19.628], [7.818, 4.689, 16.851], [2.526, 5.26, 16.832], [9.964, 3.006, 18.457], [8.318, 7.308, 23.592], [3.006, 6.157, 21.758], [6.607, 5.96, 21.697], [4.864, 10.192, 21.213], [9.928, 0.664, 21.798], [8.458, 3.084, 20.746], [8.765, 2.771, 16.786], [6.568, 0.943, 23.883], [8.101, 2.769, 14.842], [6.006, 3.841, 20.139], [10.068, 10.072, 25.349], [1.32, 8.779, 24.98], [4.818, 10.03, 23.398], [1.32, 2.06, 23.592], [8.291, 9.884, 21.304], [1.49, 4.858, 21.263], [4.819, 4.782, 23.398], [6.569, 2.379, 25.409], [6.569, 10.07, 25.354], [4.819, 8.776, 24.982], [1.538, 5.338, 19.323], [8.318, 2.06, 23.592], [3.068, 0.943, 23.884], [2.956, 6.656, 18.248], [1.318, 7.309, 23.591], [2.739, 1.964, 20.158], [10.068, 6.194, 23.884], [4.819, 3.528, 24.981], [6.401, 5.549, 12.458], [1.411, 8.858, 21.071], [1.404, 7.556, 15.477], [2.242, 1.637, 14.957], [4.158, 7.499, 16.92], [6.345, 7.701, 19.063], [9.833, 9.384, 17.929], [6.943, 10.207, 14.587], [9.311, 0.551, 13.975], [5.002, 3.896, 17.492], [1.278, 10.054, 15.462], [4.137, 1.022, 9.635], [6.957, 2.224, 17.847], [1.667, 8.138, 18.188], [10.012, 4.497, 14.116], [3.946, 8.967, 20.0], [1.581, 5.994, 13.456], [4.771, 1.22, 19.719], [3.431, 10.042, 17.692], [6.408, 7.829, 15.323], [10.253, 5.618, 17.083], [6.022, 9.683, 17.265], [4.931, 1.776, 15.683], [5.999, 2.834, 13.432]]}, "run_times": ["melt and quench of 2 cells with the learned potential PET-MAD, 64 runs (168 atoms): 2,013 to 5,289 s each on 4 vCPUs (AMD EPYC, Intel Xeon).", "r²SCAN relaxation, 127 runs (168 atoms): 137 to 1,746 s each on 16 vCPUs (AMD EPYC, Intel Xeon).", "HSE06 single point, 4 runs (168 atoms): 495 to 1,125 s each on 16 vCPUs (AMD EPYC, Intel Xeon).", "r²SCAN relaxation (168 atoms): 643 s on 16 vCPUs (AMD EPYC)."]}